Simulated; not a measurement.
{"formula": "SrCa2GaN", "space_group": "P4/mmm", "property": "magnetic moments under pressure", "method": {"name": "r²SCAN+rVV10, from cells of slightly less and more volume with the shape and atoms relaxed, at 0 K", "program": "dft", "known_error": "In our tests of r²SCAN on three strongly magnetic metals, the net moment's fall with pressure was within 12% of the measured one in two of them, but three times too small in YFe₂, and in 29 crystals whose d ln m/d ln V was 1 or more, another meta-GGA found no magnetic order in half, and typically differed by a factor of two in the rest."}, "notes": ["The remaining notes are on the crystal's structure and ground state.", "r²SCAN+rVV10 can give a metal moments that are too large, or that the real one lacks, and can choose the wrong order."], "values": {"log_moment_slope_with_log_volume": -0.2, "hydrostatic_bulk_modulus_GPa": 50.3}, "structure": {"cell": {"a": 4.818, "c": 5.26}, "sites": [["Sr", "1a", 0, 0, 0], ["Ca", "2e", 0, 0.5, 0.5], ["Ga", "1c", 0.5, 0.5, 0], ["N", "1b", 0, 0, 0.5]], "relaxed_in": "r²SCAN+rVV10", "starting_structure": "a calculated one from the Alexandria database"}, "ground_state": {"method": "r²SCAN+rVV10", "program": "dft", "energy_above_hull_meV_per_atom": 92, "magnetic_order": "antiferromagnetic"}, "notes_on_the_results": {"notes": ["With 2% less and more volume (steps of 0.02 in ln V), and the shape and atoms relaxed, in the same magnetic order, the pressure changes by +1.05 and −0.97 GPa, which is a bulk modulus of 50.3 GPa. Each 1% of volume changes a by 0.30% and c by 0.41%.", "The integral of the spin density's size, which is 0.18 μB per atom, changes by +0.61% when squeezed and by −0.20% when stretched, so d ln m/d ln V is −0.20."]}, "run_times": {"this_property": ["r²SCAN+rVV10 relaxation in a fixed cell, 8 runs (10 atoms, 392 k-points, spin-polarised, 1 step): 21 to 31 s each on 16 vCPUs (Intel Xeon), summing to 3.3 min."]}}